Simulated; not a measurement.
{"formula": "Gd3Ga5O12", "space_group": "Ia-3d", "property": "Mössbauer parameters", "of": {"nucleus": "155Gd"}, "method": {"name": "r²SCAN", "program": "dft", "known_error": "In our tests its isomer shifts missed 17 measured ones by 0.02 mm/s on average, of a range of 0.7."}, "notes": ["The parameters are for atoms at rest. Velocities are for the γ ray of 86.5 keV. The coupling is eQVzz, for the ground level's tabulated quadrupole moment Q of +1270 mb (Stone, IAEA, INDC(NDS)-0833, 2021).", "The isomer shift is against a source in SmPd₃, from the density at the nucleus by a straight line that is fitted to the measured shifts of 17 sites. Thirteen of those sites are in closely related silicides, and none is in an oxide. In our tests on three metals, Vzz was 0.4 to 1.6 times the measured one.", "Spin–orbit coupling is left out, which can move the gradients at and beside Gd. In our tests it moved some heavy elements' by next to nothing, and Bi's in Bi₂Se₃ by over half.", "The gradients are those of the magnetic state, whose order, uneven filling of the orbitals or slight distortion can give a site a gradient or an asymmetry that the structure's symmetry forbids.", "The remaining notes are on the crystal's structure and ground state.", "The gap in r²SCAN is typically 20 to 30% too narrow, by our tests.", "r²SCAN can choose the wrong magnetic order, or give one to a crystal that really has none."], "caution": "The crystal's structure or ground state is in some doubt; see the notes after the results.", "structure": {"cell": {"a": 12.376}, "sites": [["Gd", "24c", 0.125, 0, 0.25], ["Ga", "16a", 0, 0, 0], ["Ga", "24d", 0.375, 0, 0.25], ["O", "96h", 0.0286, 0.0539, 0.6493]], "relaxed_in": "r²SCAN", "starting_structure": "a measured one from the Crystallography Open Database"}, "values": {"sites": {"Gd": {"isomer_shift_mm_per_s": 0.53, "quadrupole_coupling_mm_per_s": -4.06, "Vzz_1e21_V_per_m2": -9.22, "asymmetry": 0.68, "Vzz_axis": "along ⟨100⟩"}}}, "ground_state": {"method": "r²SCAN", "program": "dft", "energy_above_hull_meV_per_atom": 0, "magnetic_order": "antiferromagnetic", "kind_of_order_is_decided_in_this_method": false}, "notes_on_the_results": {"notes": ["No hyperfine field is given, since in our tests at Eu and Gd its contact part was 3 to 8 times the whole measured field.", "The remaining notes are on the crystal's structure and ground state.", "The magnetic order is undecided, since the lowest states are too close to rank with confidence.", "The gap depends on the order: in r²SCAN and on the same k-points, another state, with a net moment of 7.0 μB per formula unit, has a gap that is 0.07 eV narrower."]}, "run_times": {"this_property": ["r²SCAN single point with electric field gradients (80 atoms, 4×4×4 k-mesh, spin-polarised): 5.1 min on 16 vCPUs (AMD EPYC)."]}}